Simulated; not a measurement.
{"property": "capture of carriers at a defect's level", "host": "β-Ga₂O₃", "formula": "Ga2O3", "space_group": "C2/m", "defect": "Al on a site of Ga next to Li on a site of Ga", "symbol": "Al_Ga–Li_Ga", "level": "(0/-1)", "lies_on": "site 1 of Ga's 2 kinds (4 O at a mean 1.84 Å in the crystal) and site 2 of Ga's 2 kinds (6 O at a mean 2.00 Å in the crystal)", "series": ["Capture at the levels of Al_Ga–Li_Ga in β-Ga₂O₃", "Capture at the (0/-1) level of Al_Ga in β-Ga₂O₃, alone and with a neighbouring defect", "Capture at the (0/-1) level of Li_Ga in β-Ga₂O₃, alone and with a neighbouring defect"], "method": "Every value is calculated by DFT, and not measured, in our plane-wave PAW DFT code. Each is under its method's name: the screened hybrid HSE06; DD-r²SCAN, which is r²SCAN with a share of 1/ε∞ = 0.265 of unscreened exact exchange; the middle-range hybrid HISS; or plain r²SCAN, whose gap is too narrow. The cell has 170 sites, on r²SCAN's lattice, with one mean-value k-point and smooth cutoffs centred on 510 eV (HSE06 and HISS) and 540 eV (DD-r²SCAN and r²SCAN). Each charge's start came from a search of many sites, shapes and spins in r²SCAN and HSE06, on an earlier build. HSE06 relaxed those starts. To find two states that a downhill path joins, one charge's structure is then given the other charge and relaxed. Each method relaxed both states at those spins, and followed each along the line through the minima, with closed shells kept unpolarised. Lower electronic states were searched for at both minima's structures, and not at the other points. The points take a looser SCF tolerance than the default, which moved a test's energy by under 0.2 meV. Where the carrier leaves its orbital on the defect, the difference of the two curves is extended as a straight line. Levels have Kumagai and Oba's correction (Phys. Rev. B 89, 195205), and count from that method's own band edges. The ions beyond the cell are added, as a second vibration that a point charge displaces, to the relaxation energies, Huang–Rhys factors, light, barriers and cross-sections. Cross-sections follow Alkauskas, Yan and Van de Walle (Phys. Rev. B 90, 075202), on each method's anharmonic curves. All take HSE06's electron–phonon coupling with the bands within 26 meV of the edge, uncorrected for the cell's charge, and a point charge's Sommerfeld factor at HSE06's harmonic mean mass. That analysis is by our own code. There is no spin–orbit coupling, dispersion term, vibrational entropy or narrowing of the gap by vibrations.", "lab_check": {"result": "This kind missed most of the marks that were set before it was compared with measurements. Only its levels passed. The figures are HSE06's, mostly for Si, Ge and GaN, and no gate oxide or silicon nitride was checked.", "levels": "Passed in HSE06 and DD-r²SCAN, and missed in the other two. 55 of 57 were found, and missed by 0.13 eV on average (10% of the gap), and by up to 0.67. DD-r²SCAN's missed by 0.13, HISS's by 0.18 and r²SCAN's by 0.28. Differences within a host missed by 0.14 eV, which is 90% of their mean size, though those over 0.2 eV had the right sign in 93% of pairs. The only three in oxides (Ga₂O₃ and ZnO) were all about 0.4 eV too shallow (34 to 71% of their depth). HSE06's gaps of GaN and AlN are 8% too narrow, and the other hybrids' 5 to 16% too wide. Oxides' gaps may be further off.", "relaxation_energies": "Missed. 20 were too large by 0.17 eV on average (53% of the measured mean), as an offset and not a factor, and the other hybrids' were larger still. In GaN about 0.07 eV of that comes from how the measured ones are defined. Changes within a host were good to 28%, and those over 0.1 eV had the right sign in 96% of pairs. Ten phonon energies were 37% too low, largely as they leave out the ions beyond the cell.", "light": "Missed. All 16 energies were too low, by 0.45 eV on average (17%; DD-r²SCAN's missed by 12% and HISS's by 11%) and by up to 1.3 in ZnO, though changes over 0.2 eV within a host all had the right sign. Ten widths in GaN were within 11% on average, but their order was unreliable.", "cross_sections": "Missed badly. 30 of 44 got a value. The 16 that release under three times their relaxation energy were off by a median factor of 10, and by up to 10⁵. The other 14 were off by a median factor of about 6,000, and by up to 10¹⁰ or more, nearly all too low, as were all 7 at attractive centres.", "barriers": "Missed. The cross-sections' own had a value for only 11, which missed by 0.02 eV on average, or as much as their size. Of the 16 classical barriers on the curves, 8 were under 0.1 eV, and the rest were 0.12 to 2.3 eV. So a high barrier or a small cross-section here doesn't show that the real capture is slow."}, "known_error": "A random sample, of 69 levels of 25 defects, was repeated in HSE06 in a cell about twice as large, at one k-point. In gaps over 2 eV the levels moved by 0.3% of the gap on average, the relaxation energies by 1.5% of their mean and the barriers by 5% of theirs. In narrower gaps those were 1.3%, 7% and 27%, the last mostly in a few cases. Cross-sections typically moved under twofold, but at worst by over 10⁵ (in Ge). By the later, fuller set of those repeats, about one in nine distances between the minima, and one in seven Huang–Rhys factors, moved by 10% or more. Searching 26 crossings in all coordinates changed their barriers by about 20% of their mean, and lowered 5 by over 0.1 eV. In a small cell, VASP's HSE06 repeated 172 sums of the two relaxation energies to 0.3% of their mean in the wider gaps, and to 0.5% in the narrower. In one more it ended in another electronic state, and was 55% higher. A barrier that rests on an extended curve is rough. Searching 61 defects again, with three times the random moves, found a lower state at 7 of their 183 stable charges (4%).", "definitions": "Q is the mass-weighted distance along the straight line from the higher charge's minimum (x = 0) to the lower's (x = 1). A charge's relaxation energy is its energy at the other's structure above its own minimum. Its phonon energy is from the cell's curvature along Q about that minimum, and its Huang–Rhys factor counts the phonons in its relaxation. A barrier on the curves is the least classical energy at which the two states meet, with the carrier at its band's edge. Tunnelling or a crossing off the line can make a real activation energy far lower, and a repulsive centre's field adds to it. Marcus's is (released − λ)²/4λ, for the mean relaxation energy λ, where the two are within twofold. A capture is inverted if it releases more than the final charge's relaxation energy. Light's energies are vertical ones, between the level and that band's edge. They're given where they lie in the gap and both charges keep the carrier on the defect, and don't show that it glows. A width is at half height, for a Gaussian. It takes one vibration along the line for all those in the cell, and so is narrower than they would give wherever soft and stiff ones both take part. A cross-section is for direct capture by many phonons alone, into one final structure, and is the coefficient over √(3kT/m), with the density-of-states mass. It leaves out capture through excited or hydrogen-like states, other vibrations, Auger capture and light, so a real one can be far larger. The carrier is taken to be in its band, though many oxides trap holes by themselves. A host's atom between the sites, with an empty site beside it, has sometimes just swung aside by about 1 Å, with its bonds whole. A small v is a vacancy.", "notes_with_values_in_HSE06_unless_they_name_another_method": ["In this host HSE06 traps a hole with no defect, about 0.24 eV from its band's edge. So a defect binds one only by as much as its level is deeper than that.", "Some of these results are doubtful; see the notes after them."], "band_gap_eV": {"HSE06": 4.21, "DD-r²SCAN": 5.54, "HISS": 5.39, "r²SCAN": 3.02}, "level_above_valence_band_eV": {"HSE06": 1.39, "DD-r²SCAN": 2.18, "HISS": 1.99, "r²SCAN": 0.64}, "distance_between_the_minima_u½Å": {"HSE06": 2.29, "DD-r²SCAN": 2.38, "HISS": 2.44, "r²SCAN": 2.04}, "longest_move_of_an_atom_Å": {"HSE06": 0.23, "DD-r²SCAN": 0.2, "HISS": 0.19, "r²SCAN": 0.18}, "part_of_each_relaxation_energy_from_ions_beyond_the_cell_eV": 0.3, "states": [{"charge": 0, "net_spin_μB": 2, "structure_in_HSE06": "One Al lies on a 6-fold site of Ga, with 6 O at 1.88 to 1.99 Å. One Li lies on a 4-fold site of Ga, with 4 O at 1.83 to 1.99 Å. Those two atoms are 3.54 Å apart.", "relaxation_energy_eV": {"HSE06": 1.01, "DD-r²SCAN": 1.28, "HISS": 1.36, "r²SCAN": 0.58}, "phonon_energy_meV": {"HSE06": 37, "DD-r²SCAN": 38, "HISS": 38, "r²SCAN": 28}, "Huang_Rhys_factor": {"HSE06": 23.0, "DD-r²SCAN": 30.0, "HISS": 32.0, "r²SCAN": 14.0}}, {"charge": -1, "net_spin_μB": 1, "structure_in_HSE06": "One Al lies on a 6-fold site of Ga, with 6 O at 1.87 to 2.00 Å. One Li lies on a 4-fold site of Ga, with 4 O at 1.85 to 2.00 Å. Those two atoms are 3.50 Å apart.", "relaxation_energy_eV": {"HSE06": 1.27, "DD-r²SCAN": 1.46, "HISS": 1.51, "r²SCAN": 0.81}, "phonon_energy_meV": {"HSE06": 43, "DD-r²SCAN": 44, "HISS": 44, "r²SCAN": 31}, "Huang_Rhys_factor": {"HSE06": 27.0, "DD-r²SCAN": 30.0, "HISS": 31.0, "r²SCAN": 20.0}}], "electron_capture": {"reaction": "Al_Ga–Li_Ga(0) + e⁻ → Al_Ga–Li_Ga(-1)", "centre": "neutral", "energy_released_eV": {"HSE06": 2.82, "DD-r²SCAN": 3.36, "HISS": 3.4, "r²SCAN": 2.38}, "barrier_rests_on_an_extended_curve_in": "HSE06, DD-r²SCAN, HISS and r²SCAN", "Marcus's_barrier_eV": {"HSE06": 0.62, "DD-r²SCAN": 0.73, "HISS": 0.67, "r²SCAN": 1.02}, "emitted_light_eV": {"HSE06": 1.55, "DD-r²SCAN": 1.91, "HISS": 1.89, "r²SCAN": 1.57}, "its_width_at_0_K_eV": {"DD-r²SCAN": 0.63, "HISS": 0.64}, "absorbed_light_that_frees_the_carrier_eV": {"HSE06": 3.83, "DD-r²SCAN": 4.64, "HISS": 4.76, "r²SCAN": 2.97}, "doubts_on_the_cross_section": "The coupling along the line is very weak, as it is where symmetry forbids it, so other vibrations, or a band just past the edge, may carry the capture. With the coupling at Al_Ga–Li_Ga(0) instead, HSE06 gives 7.7e-22 cm², though that coupling may be another orbital's.", "direct_multiphonon_cross_section_at_300_K_cm²": {"HSE06": 5.3e-23, "DD-r²SCAN": "under 1e-24", "HISS": "under 1e-24", "r²SCAN": "under 1e-24"}, "in_HSE06": {"coupling_eV_per_u½Å": 0.0003, "coupling_taken_at": "Al_Ga–Li_Ga(-1)", "Sommerfeld_factor_at_300_K": 1.0, "coefficient_at_300_K_cm³_per_s": 1.2e-15, "cross_section_cm²": {"150 K": 9.5e-24, "450 K": 2.8e-22}, "its_activation_energy_near_300_K_eV": 0.1}}, "hole_capture": {"reaction": "Al_Ga–Li_Ga(-1) + h⁺ → Al_Ga–Li_Ga(0)", "centre": "attractive", "energy_released_eV": {"HSE06": 1.39, "DD-r²SCAN": 2.18, "HISS": 1.99, "r²SCAN": 0.64}, "barrier_rests_on_an_extended_curve_in": "HSE06, DD-r²SCAN, HISS and r²SCAN", "barrier_on_the_curves_eV": {"HSE06": 0.07, "HISS": 0.09, "r²SCAN": 0.0}, "Marcus's_barrier_eV": {"HSE06": 0.01, "DD-r²SCAN": 0.12, "HISS": 0.05, "r²SCAN": 0.0}, "emitted_light_eV": {"HSE06": 0.37, "DD-r²SCAN": 0.9, "HISS": 0.63, "r²SCAN": 0.06}, "its_width_at_0_K_eV": {"DD-r²SCAN": 0.54}, "absorbed_light_that_frees_the_carrier_eV": {"HSE06": 2.66, "DD-r²SCAN": 3.64, "HISS": 3.5, "r²SCAN": 1.45}, "doubts_on_the_cross_section": "In HSE06 the curves cross close to the minimum at which the coupling was taken, where a coupling that is linear in the move vanishes, so the cross-section may be off tenfold or more, mostly by being too small. An attractive centre often captures much faster through its hydrogen-like states.", "direct_multiphonon_cross_section_at_300_K_cm²": {"HSE06": 3.6e-15, "DD-r²SCAN": 2.5e-16, "HISS": 2.1e-15}, "its_range_among_the_hybrids_in_decades": 1.2, "in_HSE06": {"coupling_eV_per_u½Å": 0.03, "coupling_taken_at": "Al_Ga–Li_Ga(-1)", "Sommerfeld_factor_at_300_K": 28.0, "coefficient_at_300_K_cm³_per_s": 2.2e-08, "cross_section_cm²": {"150 K": 4.9e-15, "450 K": 3.5e-15}, "its_activation_energy_near_300_K_eV": 0.0}}, "agreement_between_methods": {"the_level_lies": {"in the gap's lower half": "HSE06, DD-r²SCAN, HISS and r²SCAN"}, "the_lower_barrier_on_the_curves_is": {"the hole's": "HSE06, DD-r²SCAN, HISS and r²SCAN"}, "the_electron's_capture_is": {"inverted": "HSE06, DD-r²SCAN, HISS and r²SCAN"}, "the_hole's_capture_is": {"inverted": "HSE06, DD-r²SCAN, HISS and r²SCAN"}, "range_of_λ_among_the_hybrids_as_percent_of_its_mean": 22}, "atoms_in_HSE06": {"orbital_that_takes_the_carrier": "By Löwdin's projections at x = 0.5 and one k-point, which can make like atoms differ, it has 70% on O7 (mostly p) and 11% on O10 (mostly p), and 2% on the half of the atoms that is furthest from the defect.", "columns": "atom | place at x = 0, in Å from the defect's middle | move to x = 1, in Å | moments at x = 0 and 1, in μB | Bader charges likewise", "nearest_atoms": ["Al1 | -1.57 -0.75 -0.34 | -0.01 0.01 0.00 | 0.01 0.01 | 2.59 2.59", "Li1 | 1.57 0.75 0.34 | -0.10 0.09 0.00 | 0.01 0.00 | 0.89 0.89", "O1 | 1.86 0.77 2.15 | 0.02 -0.01 0.01 | 0.03 0.01 | -1.37 -1.37", "O2 | 2.84 0.77 -1.04 | -0.02 0.00 0.00 | 0.00 0.00 | -1.37 -1.36", "O3 | -1.79 -2.19 0.85 | -0.01 -0.01 0.00 | 0.02 0.02 | -1.44 -1.44", "O4 | -1.78 0.70 0.84 | -0.06 -0.03 0.01 | 0.03 0.02 | -1.43 -1.44", "O5 | -3.37 -0.75 -0.94 | -0.01 -0.01 0.00 | 0.00 0.00 | -1.45 -1.45", "O6 | 0.36 -0.77 -0.07 | -0.02 -0.01 0.02 | 0.76 0.77 | -0.91 -0.90", "O7 | 0.42 2.29 -0.05 | -0.06 0.00 0.07 | 0.78 0.00 | -0.82 -1.37", "O8 | -1.37 0.72 -1.66 | 0.01 -0.03 -0.01 | 0.00 0.00 | -1.42 -1.43", "O9 | -1.35 -2.22 -1.66 | 0.00 -0.01 0.00 | 0.00 0.00 | -1.42 -1.42", "Ga1 | -1.57 2.26 -0.29 | 0.12 0.00 0.05 | 0.01 0.00 | 2.04 2.03", "Ga2 | 1.46 3.82 0.35 | -0.10 -0.09 -0.02 | 0.01 0.00 | 1.98 1.97", "O10 | 0.94 2.29 -2.50 | 0.05 0.00 -0.23 | 0.12 0.00 | -1.27 -1.33", "O11 | -3.41 2.28 -0.95 | 0.06 0.00 0.00 | 0.00 0.00 | -1.35 -1.34", "O12 | -1.36 3.80 -1.68 | 0.01 0.04 -0.02 | 0.00 0.00 | -1.34 -1.35"]}, "curves_in_HSE06": {"columns": "x | Q in u½Å | the cell's energy in eV above its own minimum, of Al_Ga–Li_Ga(0) | of Al_Ga–Li_Ga(-1). Brackets mark a point that the curve leaves out, as one charge's electrons are changing their state there or before it, and a dash one that wasn't obtained.", "points": ["-1.70 | -3.90 | 2.610 | –", "-1.26 | -2.88 | 1.406 | –", "-0.83 | -1.90 | 0.604 | –", "-0.41 | -0.93 | 0.144 | (1.368)", "0.00 | 0.00 | 0.000 | (0.978)", "0.25 | 0.57 | 0.053 | 0.607", "0.50 | 1.15 | 0.208 | 0.275", "0.75 | 1.72 | 0.447 | 0.070", "1.00 | 2.29 | 0.715 | 0.000", "1.36 | 3.11 | (1.080) | 0.149", "1.71 | 3.92 | – | 0.615", "2.05 | 4.71 | – | 1.419", "2.40 | 5.51 | – | 2.624"]}, "host_crystal": {"primitive_cell_Å": ["0.0000 3.0398 0.0000", "-1.3888 0.0000 5.6410", "6.1283 -1.5199 0.0022"], "supercell_matrix": [[-2, -2, -1], [-4, 1, 0], [1, -1, -2]], "nearest_image_Å": 12.6, "means_over_directions_in_r²SCAN": {"optical_permittivity": 3.78, "static_permittivity": 11.0, "mean_longitudinal_optical_phonon_meV": 80}, "masses_of_one_band_and_valley_in_HSE06": {"electron": {"density_of_states": 0.27, "harmonic_mean": 0.27}, "hole": {"density_of_states": 3.7, "harmonic_mean": 3.6}}}, "notes_on_the_results": {"notes_with_values_in_HSE06_unless_they_name_another_method": ["This Al_Ga–Li_Ga(0) lies 0.04 eV above the lowest that was found at that charge. The level between the two charges' lowest states is at 1.38 eV from the valence band's edge.", "This Al_Ga–Li_Ga(-1) lies 0.05 eV above the lowest that was found at that charge. The level between the two charges' lowest states is at 1.38 eV from the valence band's edge.", "In HSE06 and r²SCAN the carrier changes its orbital on the defect between the minima. The curves keep to one orbital, so barriers beyond that change are less sure."]}, "run_times": ["HSE06 relaxation and search for lower electronic states in our DFT code, 3 runs (170 atoms): 28 to 42 s each on one H100.", "HSE06 in our DFT code: both charges' relaxations, the points of both curves, and the searches for lower electronic states (170 atoms): 258 s on one H100.", "HSE06 relaxation of the perfect supercell, and band edges in the primitive cell, in our DFT code (170 atoms): 19 s on one H200.", "HSE06 electron–phonon couplings with the band edges in our DFT code (170 atoms): 221 s on one H100.", "DD-r²SCAN in our DFT code: both charges' relaxations, the points of both curves, and the searches for lower electronic states (170 atoms): 336 s on one H100.", "DD-r²SCAN relaxation of the perfect supercell, and band edges in the primitive cell, in our DFT code (170 atoms): 17 s on one H200.", "HISS in our DFT code: both charges' relaxations, the points of both curves, and the searches for lower electronic states (170 atoms): 456 s on one H100.", "HISS relaxation of the perfect supercell, and band edges in the primitive cell, in our DFT code (170 atoms): 51 s on one H200.", "r²SCAN in our DFT code: both charges' relaxations, the points of both curves, and the searches for lower electronic states (170 atoms): 1,469 s on 32 vCPUs (AMD EPYC 9755).", "r²SCAN relaxation of the perfect supercell, and band edges in the primitive cell, in our DFT code (170 atoms): 20 s on 32 vCPUs (AMD EPYC)."]}